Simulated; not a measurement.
{"formula": "C21H16O2S", "space_group": "P1", "property": "refractive index and optical absorption", "method": {"name": "r²SCAN+rVV10 by independent particles, moved to HSE06's gap, without excitons, local fields, phonons or spin–orbit coupling", "program": "dft", "known_error": "In our tests on three crystals of molecules or rare-gas atoms the refractive index was 6 to 9% too high, partly because their relaxed cells are denser than the measured ones."}, "notes": ["Local fields, which are strong in a molecule or a molecular ion, would lower the index most along its bonds, and can halve the birefringence, though they hardly changed a carbonate's.", "The onsets rest on HSE06's gap, which is too narrow in such crystals, and leave out excitons, which lower a real edge and so take back much of that error, or reverse it. In our two tests, that gap lay 0.3 and 0.4 eV above the measured edge of absorption.", "Coordinates of k are in the reciprocal axes of the conventional cell.", "The remaining notes are on the crystal's structure and ground state.", "In a crystal of molecules, the gap in r²SCAN+rVV10 was typically 35 to 45% narrower than by G₀W₀ in our tests."], "values": {"refractive_index_at_long_wavelengths": 1.82, "electronic_permittivity": 3.31, "refractive_index_at_589_nm": 1.87, "refractive_index_at_589_nm_by_polarisation": {"at 39° from b": 1.71, "at 40° from c": 1.92, "at 46° from a": 1.97}, "birefringence_at_long_wavelengths": 0.236, "birefringence_at_589_nm": 0.26, "abbe_number": 21, "onset_of_direct_absorption_at_1_per_μm_eV": 4.03, "onset_above_band_gap_eV": 0.03, "onset_of_direct_absorption_at_10_per_μm_eV": 4.57, "direct_absorption_at_589_nm_per_μm": 0, "efficiency_of_an_ideal_solar_cell_0.5_μm_thick_by_direct_absorption_percent": 0.0}, "structure": {"cell": {"a": 8.418, "b": 8.873, "c": 11.23, "alpha": 76.35, "beta": 81.1, "gamma": 74.92}, "sites": [["C", "1a", 0, 0, 0], ["C", "1a", -0.0101, 0.2324, 0.3469], ["C", "1a", 0.0132, 0.641, 0.395], ["C", "1a", 0.0279, 0.4359, 0.8679], ["C", "1a", 0.0605, 0.4812, 0.4561], ["C", "1a", 0.1119, 0.8967, 0.8049], ["C", "1a", 0.1125, 0.7181, 0.2864], ["C", "1a", 0.1494, 0.2776, 0.2918], ["C", "1a", 0.1554, 0.629, 0.6996], ["C", "1a", 0.1605, 0.4736, 0.7687], ["C", "1a", 0.2477, 0.6646, 0.976], ["C", "1a", 0.2508, 0.7854, 0.8726], ["C", "1a", 0.2741, 0.6577, 0.6009], ["C", "1a", 0.2789, 0.1458, 0.245], ["C", "1a", 0.2931, 0.3521, 0.7396], ["C", "1a", 0.3006, 0.1396, 0.1204], ["C", "1a", 0.3645, 0.9442, 0.705], ["C", "1a", 0.3714, 0.0237, 0.3278], ["C", "1a", 0.3995, 0.8158, 0.813], ["C", "1a", 0.3982, 0.5782, 0.019], ["C", "1a", 0.4046, 0.5342, 0.5737], ["C", "1a", 0.4154, 0.3814, 0.645], ["C", "1a", 0.4134, 0.0126, 0.0794], ["C", "1a", 0.484, 0.8975, 0.2857], ["C", "1a", 0.5059, 0.8913, 0.1615], ["C", "1a", 0.5483, 0.6108, 0.96], ["C", "1a", 0.5507, 0.7304, 0.855], ["C", "1a", 0.6665, 0.2096, 0.4173], ["C", "1a", 0.6972, 0.3335, 0.322], ["C", "1a", 0.7239, 0.198, 0.8918], ["C", "1a", 0.7386, 0.1896, 0.0152], ["C", "1a", 0.7661, 0.6711, 0.5403], ["C", "1a", 0.7961, 0.1014, 0.4781], ["C", "1a", 0.8171, 0.5139, 0.6023], ["C", "1a", 0.8457, 0.106, 0.8231], ["C", "1a", 0.8609, 0.3422, 0.2885], ["C", "1a", 0.8774, 0.0916, 0.0687], ["C", "1a", 0.8635, 0.7324, 0.4386], ["C", "1a", 0.9309, 0.4575, 0.1937], ["C", "1a", 0.9598, 0.1107, 0.4437], ["C", "1a", 0.9643, 0.4198, 0.5603], ["C", "1a", 0.9842, 0.0041, 0.8775], ["H", "1a", -0.0929, 0.4739, 0.8322], ["H", "1a", 0.0073, 0.2974, 0.6075], ["H", "1a", 0.0584, 0.0272, 0.4932], ["H", "1a", 0.0563, 0.7307, 0.2021], ["H", "1a", 0.1081, 0.9251, 0.0427], ["H", "1a", 0.0504, 0.3079, 0.9049], ["H", "1a", 0.1323, 0.6386, 0.0225], ["H", "1a", 0.1141, 0.8377, 0.2955], ["H", "1a", 0.2394, 0.6491, 0.2757], ["H", "1a", 0.23, 0.2343, 0.0558], ["H", "1a", 0.2634, 0.7771, 0.5451], ["H", "1a", 0.2988, 0.2315, 0.7921], ["H", "1a", 0.3575, 0.0284, 0.4246], ["H", "1a", 0.3975, 0.4842, 0.1008], ["H", "1a", 0.4309, 0.0094, -0.0178], ["H", "1a", 0.497, 0.5564, 0.4973], ["H", "1a", 0.5164, 0.2838, 0.6251], ["H", "1a", 0.5563, 0.804, 0.3503], ["H", "1a", 0.5418, 0.196, 0.4468], ["H", "1a", 0.596, 0.7939, 0.1291], ["H", "1a", 0.5975, 0.4204, 0.2757], ["H", "1a", 0.6159, 0.2754, 0.8496], ["H", "1a", 0.6634, 0.5443, 0.9972], ["H", "1a", 0.6658, 0.7575, 0.8083], ["H", "1a", 0.6412, 0.258, 0.0696], ["H", "1a", 0.6511, 0.7466, 0.5716], ["H", "1a", 0.7421, 0.465, 0.6822], ["H", "1a", 0.7675, 0.0079, 0.5536], ["H", "1a", 0.8328, 0.1121, 0.7273], ["H", "1a", 0.8236, 0.8549, 0.3906], ["H", "1a", 0.8905, 0.085, 0.1645], ["H", "1a", 1.0179, 0.4979, 0.9428], ["O", "1a", 0.0997, 0.4108, 0.1916], ["O", "1a", 0.1966, 0.9937, 0.703], ["O", "1a", 0.4581, 0.003, 0.626], ["O", "1a", 0.8653, 0.5756, 0.1242], ["S", "1a", -0.0038, 0.7889, 0.7397], ["S", "1a", 0.2393, 0.349, 0.4025]], "relaxed_in": "r²SCAN+rVV10", "starting_structure": "a measured one from the Crystallography Open Database"}, "ground_state": {"method": "r²SCAN+rVV10", "program": "dft", "energy_above_hull_meV_per_atom": 179, "magnetic_order": "none"}, "notes_on_the_results": {"notes": ["Every transition is moved up by 0.82 eV, which makes the least direct gap 4.01 eV, as in HSE06. That is also its band gap.", "The transition across r²SCAN+rVV10's least direct gap, at the zone-boundary point k = (0, 0.5, 0.5), is weak: its Kane energy 2|p|²/m is 0.05 eV, as a mean over polarisations. The first transition at that point whose mean Kane energy is 1 eV or more lies 1.14 eV higher.", "The polarisations' onsets lie close together: their spread, from where one reaches 1 per μm to where all do, is 0.08 eV.", "Up to 11 eV, the mean ε₂, smoothed by 0.1 eV, has peaks of 5.2 at 5.4 eV and 5.7 at 6.1 eV.", "The remaining notes are on the crystal's structure and ground state.", "Its volume ends 8% smaller than in the measured structure from which it began. The calculation leaves out thermal and zero-point expansion."]}, "run_times": {"this_property": ["HSE06 single point with band energies (80 atoms, 8 k-points, bands at 4 k-points): 66 s on 32 vCPUs (Intel Xeon).", "r²SCAN+rVV10 single point with independent-particle optics (80 atoms, 32 k-points, 309 bands, k·p interpolation between the k-points): 75 s on 16 vCPUs (AMD EPYC).", "r²SCAN+rVV10 single point with independent-particle optics (80 atoms, 32 k-points, 1 k-point for the optics, 111 empty bands): 1.7 min on 16 vCPUs (Intel Xeon).", "Together these used 83 vCPU-minutes."]}}